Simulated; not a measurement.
{"formula": "BaO", "space_group": "Fm-3m", "property": "an insulator's gap by self-consistent GW, the same whatever the starting functional", "method": {"name": "QSGW, starting from the crystal as relaxed in r²SCAN", "program": "VASP 6.6.1; our DFT code", "as_run": ["QSGW, by VASP on top of our DFT code's G₀W₀, on the structure that r²SCAN relaxed in our DFT code, without spin–orbit coupling or phonons. Starting from HSE06, the levels and orbitals are iterated in both G and the screening."], "by_quantity": ["band gap, least direct gap: QSGW"], "in_general": "Quasiparticle self-consistent GW iterates the levels and orbitals until they reproduce themselves, so it doesn't depend on the starting functional. Its screening lacks the attraction between electrons and holes and is too weak, so its gaps were 0.55 eV wider than measured ones on average over 154 crystals (Großmann and colleagues, 2025). Spin–orbit coupling and phonons, which both narrow gaps, are left out. Our DFT code calculates the first step and VASP the further cycles. Our own scripts extrapolate the first step in plane waves and k-points, add the cycles' change, corrected for their coarse mesh, and interpolate onto denser bands."}, "notes": ["QSGW, by VASP on top of our DFT code's G₀W₀, on the structure that r²SCAN relaxed in our DFT code, without spin–orbit coupling or phonons. Starting from HSE06, the levels and orbitals are iterated in both G and the screening."], "structure": {"cell": {"a": 5.544}, "sites": [["Ba", "4a", 0, 0, 0], ["O", "4b", 0.5, 0.5, 0.5]], "relaxed_in": "r²SCAN", "starting_structure": "a measured one from the Crystallography Open Database"}, "values": {"band_gap_by_QSGW_in_eV": 5.37, "least_direct_gap_by_QSGW_in_eV": 5.37}, "notes_on_the_results": {"notes": ["Band gap by QSGW: 5.37 eV, direct, at X.", "Between the two edge states HSE06 gives a gap of 3.32 eV, one step of GW from it gives 4.30 and QSGW gives 5.37."], "on_the_method": {"caveats": ["The numerical error is about ±0.13 eV, its largest part from the cycles' basis."], "uncertainty_of_the_calculation": {"band gap": "0.13 eV"}}}, "run_times": {"this_calculation": ["Our DFT code, G₀W₀@HSE06 quasiparticle energies with their ground state, 2 runs (2 atoms, 105 bands, 100 eV screening cutoff): 25 s (128 k-points) and 2.0 min (4×4×4 k-mesh) on 4 vCPUs (Intel Xeon).", "Our DFT code, G₀W₀@r²SCAN quasiparticle energies with their ground state, 4 runs (2 atoms, 2×2×2 k-mesh): from 2 s (105 bands, 100 eV screening cutoff) to 92 s (1,430 bands, 600 eV screening cutoff) on 4 vCPUs (Intel Xeon), summing to 2.2 min.", "Our DFT code, r²SCAN single point with band energies (2 atoms, 6×6×6 k-mesh, bands at 9 k-points): 1 s on 4 vCPUs (Intel Xeon)."]}}